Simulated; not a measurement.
{"formula": "Ba2NBr", "space_group": "R-3m", "property": "Seebeck coefficient against doping and temperature", "of": {"carriers": "electrons"}, "method": {"name": "Boltzmann equation at a constant relaxation time, on HSE06's bands with spin–orbit coupling, as our own script fitted them to its levels and r²SCAN's", "program": "The DFT code and BoltzTraP2 26.3.1", "known_error": "In our only tests with gaps over 1 eV in r²SCAN, on three oxides and TiCoSb, whose gaps reach 2.2 eV, it fell short of all 14 measured coefficients, typically by a third."}, "notes": ["BoltzTraP2 interpolated the bands from 216 k-points that symmetry leaves distinct, and misses further points near the edges by about 1 meV.", "Each mass is that of one parabolic band with as many electrons and the same conductivity or Seebeck coefficient.", "The values without an axis are for grains of all orientations side by side.", "While one sign of carrier conducts, the coefficient depends on how the relaxation time changes with energy, and not on its length. The second set of values has scattering in proportion to the density of states, which in doped crystals missed measurements by more, nearly always falling short, and sometimes had the wrong sign.", "The highest power factor is sought among the dopings of 10¹⁷ to 10²¹ per cm³ that give the coefficient the carriers' own sign, and leave the Fermi level within 0.5 eV of the gap.", "Doping only moves the Fermi level in the static crystal's bands, which is crude at 10²¹ per cm³. Phonon drag and polarons are left out, and whether the crystal can be so doped or so heated isn't calculated.", "The remaining notes are on the crystal's structure and ground state.", "A real form can lie above another if it is made at high pressure or temperature. DFT can also misrank two forms, as r²SCAN puts rutile above anatase, and hcp Co above bcc.", "The gap in r²SCAN+rVV10 is typically 20 to 30% too narrow, by our tests."], "structure": {"cell": {"a": 4.11, "c": 23.607}, "sites": [["Ba", "6c", 0, 0, 0.2714], ["N", "3a", 0, 0, 0], ["Br", "3b", 0, 0, 0.5]], "relaxed_in": "r²SCAN+rVV10", "starting_structure": "a calculated one from the Materials Project"}, "values": {"net_doping_per_cm3": [1e+18, 1e+19, 1e+20, 1e+21], "seebeck_coefficient_microvolt_per_K": {"300 K": [-528, -331, -150, -40], "600 K": [-618, -421, -229, -78], "900 K": [-672, -474, -279, -110]}, "seebeck_coefficient_with_scattering_by_density_of_states_microvolt_per_K": {"300 K": [-478, -283, -112, -22], "600 K": [-569, -372, -183, -45], "900 K": [-620, -422, -229, -68]}, "seebeck_coefficient_by_axis_microvolt_per_K": {"a": {"300 K": [-528, -332, -150, -41], "600 K": [-620, -422, -230, -81], "900 K": [-675, -477, -282, -115]}, "c": {"300 K": [-526, -330, -148, -37], "600 K": [-615, -417, -225, -69], "900 K": [-664, -465, -270, -94]}}, "conductivity_over_relaxation_time_1e18_per_ohm_m_s": {"300 K": [0.051, 0.51, 5.0, 46], "600 K": [0.049, 0.49, 4.9, 45], "900 K": [0.048, 0.48, 4.7, 44]}, "conductivity_over_relaxation_time_by_axis_1e18_per_ohm_m_s": {"a": {"300 K": [0.055, 0.55, 5.4, 51], "600 K": [0.053, 0.53, 5.3, 50], "900 K": [0.052, 0.52, 5.2, 49]}, "c": {"300 K": [0.043, 0.43, 4.2, 37], "600 K": [0.041, 0.41, 4.0, 35], "900 K": [0.039, 0.39, 3.8, 33]}}, "fermi_level_above_the_conduction_band_bottom_eV": {"300 K": [-0.09, -0.03, 0.05, 0.26], "600 K": [-0.24, -0.12, 0.01, 0.25], "900 K": [-0.41, -0.23, -0.04, 0.24]}, "conductivity_mass_in_electron_masses": {"300 K": [0.56, 0.56, 0.56, 0.61], "600 K": [0.57, 0.57, 0.58, 0.62], "900 K": [0.59, 0.59, 0.6, 0.64]}, "seebeck_mass_in_electron_masses": {"300 K": [1.3, 1.3, 1.3, 1.3], "600 K": [1.3, 1.3, 1.3, 1.3], "900 K": [1.3, 1.3, 1.3, 1.3]}, "highest_power_factor_over_relaxation_time_1e10_W_per_m_K2_s": {"300 K": 11, "600 K": 31, "900 K": 55}, "doping_at_that_power_factor_per_cm3": {"300 K": 1e+20, "600 K": 4e+20, "900 K": 6e+20}, "seebeck_coefficient_at_that_power_factor_microvolt_per_K": {"300 K": -129, "600 K": -136, "900 K": -141}, "gap_of_these_bands_eV": 1.9}, "ground_state": {"method": "r²SCAN+rVV10", "program": "dft", "energy_above_hull_meV_per_atom": 7, "magnetic_order": "none"}, "notes_on_the_results": {"notes": ["The bands are r²SCAN's, corrected by a fit to HSE06's own levels at 58 k-points. Near the edges the fit misses a point that is left out of it by about 4 meV, on average.", "The bands have a gap of 1.90 eV, against a gap of 1.25 eV in r²SCAN with spin–orbit coupling.", "Within 0.3 eV of their bottom, the conduction bands have minima at the zone-boundary point k = (0, 0.5, 1) (3 valleys). Here k is in the reciprocal axes of the conventional cell. Valleys with a barrier of under 15 meV between them count as one.", "The remaining notes are on the crystal's structure and ground state.", "The crystal lies 7 meV per atom above another structure of this formula, one from our own calculations in space group P-3m1."]}, "run_times": {"this_property": ["r²SCAN single point, 2 runs (4 atoms): 4 s (100 k-points) and 7 s (392 k-points) on 4 vCPUs (AMD EPYC).", "r²SCAN single point with band energies, 2 runs (4 atoms, 100 k-points): 4 s (bands at 5 k-points) and 6 s (bands at 68 k-points) on 4 vCPUs (AMD EPYC).", "r²SCAN+SOC single point with band energies, 2 runs (4 atoms, 100 k-points): 9 s (bands at 10 k-points) and 12 s (bands at 48 k-points) on 4 vCPUs (AMD EPYC).", "r²SCAN+SOC single point with band energies, 2 runs (4 atoms, 100 k-points): 8 s (bands at 75 k-points) and 11 s (bands at 125 k-points) on 16 vCPUs (AMD EPYC).", "Gaussian-process model of a hybrid's correction to the bands, 3 runs: 1 to 2 s each on 4 vCPUs (AMD EPYC), summing to 4 s.", "HSE06+SOC single point with band energies, 2 runs (4 atoms, 64 k-points, light settings): 33 s (bands at 20 k-points) and 47 s (bands at 28 k-points) on 16 vCPUs (AMD EPYC).", "BoltzTraP2, band interpolation and Boltzmann transport (4 atoms, 4 bands, 216 irreducible k-points): 5 s on 4 vCPUs (AMD EPYC).", "BoltzTraP2, band interpolation and search for valleys (4 atoms, 4 bands, 216 irreducible k-points): 4 s on 4 vCPUs (AMD EPYC).", "Together these used 30 vCPU-minutes."]}}